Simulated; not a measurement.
{"material": "amorphous Ge₀.₉Ta₀.₁O₂.₀₅ on GaN", "family": "amorphous insulators on GaN and silicon carbide", "design": {"channel": "GaN", "host": "Ge", "guest": "Ta", "share": 0.1, "nitrogen": 0}, "what": "band alignment of amorphous Ge₀.₉Ta₀.₁O₂.₀₅ on GaN(0001)", "method": "The line-up is the mean of 10 stacks in r²SCAN, and the insulator's edges are the median of 6 vibrating cells in dielectric-dependent PBE0. All were quenched with the learned potential PET-MAD. The channel's edges are HSE06's, with spin–orbit coupling. The code is our DFT code, but for the channel's lattice and spin–orbit shift and the permittivity, which are VASP's. The interfaces are abrupt, with no interlayer. A stack has a gap if r²SCAN gives it over 0.3 eV at its one k-point. The others are averaged in, and the barriers are unsound if they are the majority. The optical permittivity is from r²SCAN in VASP.", "check_against_measurements": {"summary": "Barriers for holes were compared with 18 photoemission values from three groups, mostly of simple oxides on GaN. A change of insulator within one group's values was 0.63 eV off, against 1.03 eV for predicting no change, but among the metal oxides alone it was hardly better than predicting no change. Barriers for electrons failed the same check (1.6 eV off, no better than no change), and oxynitrides, the interface's own dipole and the other properties are unchecked.", "properties": {"barrier for holes": {"bar": "missed, with an error in a change of 0.63 eV, where 0.5 was allowed and predicting no change gives 1.03", "least_change_taken_as_resolved": "0.65 eV"}}, "failed": {"barrier for electrons": "an error in a change of 1.63 eV, against a bar of 0.50 and 1.60 for predicting no change"}}, "known_limit": "Against 12 measured cases on GaN and SiC, ten of this method's conduction edges were within about 0.8 eV, as often high as low. MgO's was about 3 eV too low, and that of an oxide of Al and Ti 1.5 eV too high. So a change in the barrier for electrons between insulators was no better than predicting none.", "caveats": ["By our own rule, a cell is partly crystallised if its cations' strongest Bragg peak is over half a perfect crystal's. Glassy ones have 0.15 to 0.4 of it, and some lie between.", "The hybrid's gaps of these glasses can miss those of real films by about 2 eV either way. Silica's is 9.9 eV against a measured 8.9 (Afanas'ev and Stesmans, 2000), and MgO's barriers on GaN are 2.3 eV for holes and 0.1 for electrons, against a measured 1.2 and 2.8 (Supardan and colleagues, 2019)."], "percent_of_stacks_with_a_gap": 80.0, "channel_gap_ev": 3.154, "values": {"electron_barrier_ev": 1.161, "hole_barrier_ev": 2.32, "insulator_gap_ev": 6.635, "density_g_cm3": 3.858, "optical_permittivity": 2.632}, "standard_errors_of_sampling": {"electron_barrier_ev": 0.173, "hole_barrier_ev": 0.193, "insulator_gap_ev": 0.111, "density_g_cm3": 0.061, "optical_permittivity": 0.031}, "partly_crystallised_but_counted_with_the_rest": {"stacks": "0 of 10", "cells_of_the_glass": "0 of 6"}, "definitions": "The barrier for holes is the channel's valence edge less the insulator's, and that for electrons is the insulator's conduction edge less the channel's. By our own rule, the glass's valence edge passes over one filled level for every 20 anions, which in oxides usually puts it 0.2 to 0.7 eV under the highest, and with nitrogen can put it further. Its conduction edge passes over up to as many empty levels that are spread over fewer than ten atoms.", "run_times": ["r²SCAN and HSE06 on the channel's crystal in our DFT code (4 atoms): 11 s on 16 vCPUs (Intel Xeon).", "melt, quench and vibrations of the glass with PET-MAD, 6 runs (113 atoms): 2,566 to 3,112 s each on 4 vCPUs (AMD EPYC).", "r²SCAN relaxation of the glass in our DFT code, 6 runs (113 atoms): 136 to 574 s each on 16 vCPUs (AMD EPYC, Intel Xeon).", "levels of the glass in our DFT code, once with HSE06 and twice with dielectric-dependent PBE0, 6 runs (113 atoms): 417 to 1,131 s each on 16 vCPUs (AMD EPYC, Intel Xeon).", "melt and quench of the insulator on the channel with PET-MAD, 10 runs (296 atoms): 985 to 4,367 s each on 16 vCPUs (AMD EPYC, Intel Xeon).", "r²SCAN relaxation of the stack in our DFT code, 10 runs (386 atoms): 603 to 1,067 s each on 16 vCPUs (Intel Xeon)."]}